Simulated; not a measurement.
{"formula": "RbScCr2O8", "space_group": "Pnma", "property": "spin–orbit splittings at the band edges", "method": {"name": "r²SCAN with spin–orbit coupling", "program": "dft", "known_error": "In our tests on 11 semiconductors with no atom heavier than tellurium, r²SCAN's split-off energies were typically 5% under the measured ones (in Carrier and Wei, arXiv:cond-mat/0403409), while its gaps are usually too narrow, and its spin splittings have had only one test against measurement (Sakano et al., arXiv:1205.3005)."}, "notes": ["The bands, and so the gap, were made self-consistent with spin–orbit coupling, with no atom moved.", "The crystal has an inversion, which with time reversal keeps every level twofold, so no band's spins are split.", "Coordinates of k are in the reciprocal axes of the conventional cell.", "The remaining notes are on the crystal's structure and ground state.", "In a chromate or an alkali metal's vanadate, the gap in r²SCAN can be too wide, as four were by 15 to 23% in our tests."], "caution": "The crystal's structure or ground state is in some doubt; see the notes after the results.", "values": {"r²SCAN_gap_without_the_coupling_eV": 2.87, "r²SCAN_gap_with_the_coupling_eV": 2.87, "valence_top_at": "zone-boundary point k = (0, 0, 0.5)", "conduction_bottom_at": "near k = (0.5, 0.25, 0.5)", "valence_spin_splitting_meV": 0, "valence_spin_splitting_coefficient_α_eV_Å": 0, "conduction_spin_splitting_meV": 0, "conduction_spin_splitting_coefficient_α_eV_Å": 0}, "structure": {"cell": {"a": 15.548, "b": 5.689, "c": 8.365}, "sites": [["Rb", "4c", 0.2109, 0.25, 0.0034], ["Sc", "4c", 0.4452, 0.25, 0.2342], ["Cr", "4c", 0.1216, 0.25, 0.537], ["Cr", "4c", 0.4163, 0.25, 0.6439], ["O", "4c", 0.0221, 0.25, 0.4721], ["O", "4c", 0.1873, 0.25, 0.3918], ["O", "4c", 0.3331, 0.25, 0.7543], ["O", "4c", 0.383, 0.25, 0.4547], ["O", "8d", 0.0266, 0.511, 0.1764], ["O", "8d", 0.1379, 0.0095, 0.6476]], "relaxed_in": "r²SCAN", "starting_structure": "a calculated one from the Materials Cloud three-dimensional crystals database, as copied in the data set Massive Atomic Diversity"}, "ground_state": {"method": "r²SCAN", "program": "dft", "energy_above_hull_meV_per_atom": 6, "magnetic_order": "none"}, "notes_on_the_results": {"notes": ["Without the coupling, neither edge is a threefold level that lies clear of the other bands, so no split-off energy is given.", "The remaining notes are on the crystal's structure and ground state.", "The crystal lies 6 meV per atom above another structure of this formula, one from Alexandria in space group P-3."]}, "run_times": {"this_property": ["r²SCAN+SOC single point with band energies (48 atoms, 12 k-points, with a search for the band edges over many further k-points): 22 s on 16 vCPUs (AMD EPYC)."]}}